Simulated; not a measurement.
{"formula": "Sc2MgPd4Al", "space_group": "P4/mmm", "property": "plasma frequency and Fermi velocity", "method": {"name": "r²SCAN", "program": "The DFT code and BoltzTraP2 26.3.1", "known_error": "In our tests on 28 metals, its plasma frequencies missed the measured ones by 13% in the median and were mostly too high, most of all in the magnets Fe and FeSn, at 1.7 and 2.6 times the measured."}, "notes": ["BoltzTraP2 interpolated the bands from 366 irreducible k-points. The sums over the Fermi surface are at 300 K, without spin–orbit coupling. The plasma frequency is Drude's, unscreened. All electrons are taken to have one mean free path λ, which isn't calculated. Correlations that make electrons heavier are left out."], "values": {"plasma_frequency_eV": 5.85, "rms_fermi_velocity_1e5_m_per_s": 6.45, "resistivity_times_mean_free_path_1e-16_ohm_m2": 9.62, "lowest_plasma_frequency_eV": 5.75, "highest_plasma_frequency_eV": 5.91, "resistivity_times_mean_free_path_along_best_axis_1e-16_ohm_m2": 9.59, "resistivity_times_mean_free_path_along_worst_axis_1e-16_ohm_m2": 9.68}, "structure": {"cell": {"a": 4.531, "c": 6.386}, "sites": [["Sc", "1a", 0, 0, 0], ["Sc", "1d", 0.5, 0.5, 0.5], ["Mg", "1b", 0, 0, 0.5], ["Pd", "4i", 0, 0.5, 0.2416], ["Al", "1c", 0.5, 0.5, 0]], "relaxed_in": "r²SCAN", "starting_structure": "a calculated one from the Open Quantum Materials Database"}, "ground_state": {"method": "r²SCAN", "program": "dft", "energy_above_hull_meV_per_atom": 3, "magnetic_order": "none"}, "notes_on_the_results": {"notes": ["The plasma frequency is 5.91 eV in the ab plane and 5.75 along c, with a root mean square of 5.85. On their own k-mesh, these sums have 0.52 states per eV and atom at the Fermi level.", "The resistivity times λ is 9.59 × 10⁻¹⁶ Ω m² in the ab plane and 9.68 along c, with a harmonic mean of 9.62."]}, "run_times": {"this_property": ["r²SCAN single point with band energies, 2 runs (8 atoms, 360 k-points): 11 s (bands at 63 k-points) and 15 s (bands at 165 k-points) on 4 vCPUs (AMD EPYC).", "r²SCAN single point with band energies, 3 runs (8 atoms, 360 k-points): from 9 s (bands at 320 k-points) to 10 s (bands at 366 k-points) on 16 vCPUs (AMD EPYC), summing to 29 s.", "BoltzTraP2, band interpolation and Boltzmann transport, 3 runs (8 atoms, 8 bands): from 6 s (165 irreducible k-points) to 8 s (366 irreducible k-points) on 4 vCPUs (AMD EPYC), summing to 21 s.", "Together these used 11 vCPU-minutes."]}}